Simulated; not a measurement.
{"formula": "TbMoB4", "space_group": "Pbam", "property": "elastic stiffness", "method": {"name": "r²SCAN, from the stresses under strains of about 1% with the atoms relaxed, at 0 K", "program": "our DFT code", "known_error": "In our tests of r²SCAN on semiconductors and insulators without moments, the bulk modulus was typically 6% from the measured one (167 crystals), and the shear modulus 4%, mostly too high (57)."}, "notes": ["The constants are the independent ones, in Voigt's notation, with x along a and y in the plane of a and b.", "The first three moduli are a polycrystal's, as Hill's means of Reuss's and Voigt's bounds, and they give the sound speeds and the Debye temperature. The hydrostatic bulk modulus is a single crystal's, in the limit of zero pressure. The minimum conductivity is Cahill's estimate of what vibrations alone would carry in the same solid fully disordered, at high temperature, and isn't the crystal's.", "An elastically stable crystal can still have unstable vibrations.", "With 4f held in the core, any softening from those electrons' order or their response to a strain is left out. In our tests on 19 such crystals of trivalent lanthanides, eight of them elements, the bulk modulus was typically 4% from the measured one.", "The remaining notes are on the crystal's structure and ground state.", "Tb is calculated as trivalent, with its 4f electrons held in the core, so their moment and levels are left out. Its PAW file is pslibrary's, regenerated with an added f projector that was set by agreement with VASP.", "In an intermetallic compound, boride, carbide or silicide of a transition metal, the gap in r²SCAN can be too wide as well as too narrow."], "structure": {"cell": {"a": 6.028, "b": 11.65, "c": 3.631}, "sites": [["Tb", "4g", 0.1269, 0.1496, 0], ["Mo", "4g", 0.1283, 0.4171, 0], ["B", "4h", 0.0243, 0.693, 0.5], ["B", "4h", 0.1137, 0.5472, 0.5], ["B", "4h", 0.1342, 0.9681, 0.5], ["B", "4h", 0.2146, 0.8142, 0.5]], "relaxed_in": "r²SCAN", "starting_structure": "a calculated one from the Materials Project"}, "values": {"bulk_modulus_GPa": 222, "shear_modulus_GPa": 201, "young_modulus_GPa": 464, "poisson_ratio": 0.15, "elastically_stable": true, "elastic_constants_GPa": {"C11": 495, "C12": 81.2, "C13": 103, "C22": 490, "C23": 112, "C33": 424, "C44": 214, "C55": 211, "C66": 215}, "density_g_per_cm3": 7.76, "hydrostatic_bulk_modulus_GPa": 222, "bulk_modulus_bounds_GPa": [222, 223], "shear_modulus_bounds_GPa": [200, 202], "universal_anisotropy_index": 0.06, "bulk_over_shear_modulus": 1.11, "young_moduli_along_x_y_z_GPa": [463, 454, 383], "linear_compressibilities_along_x_y_z_per_TPa": [1.45, 1.43, 1.63], "longitudinal_sound_speed_km_per_s": 7.95, "transverse_sound_speed_km_per_s": 5.09, "mean_sound_speed_km_per_s": 5.59, "debye_temperature_K": 757, "minimum_lattice_thermal_conductivity_W_per_m_K": 2.1}, "ground_state": {"method": "r²SCAN", "program": "our DFT code", "energy_above_hull_meV_per_atom": 0, "magnetic_order_without_4f_moments": "none"}, "run_times": {"this_property": ["Our DFT code, r²SCAN relaxation in a fixed cell for the elastic constants, 6 runs (24 atoms, 1,254 k-points): from 3.1 min to 5.6 min (both of those: 5 steps) on 16 vCPUs (AMD EPYC), summing to 23 min."]}}